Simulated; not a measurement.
{"formula": "CaMn2(PO4)2", "space_group": "C2/c", "property": "refractive index and optical absorption", "method": {"name": "r²SCAN+U by independent particles, moved to HSE06's gap, without excitons, local fields, phonons or spin–orbit coupling", "program": "dft", "known_error": "We have no test on magnets, and in our tests on 54 other crystals with direct gaps over 1.2 eV, it missed the refractive index measured below the gap by 3% on average."}, "notes": ["In a magnet one shift for all transitions is crude, and those within an ion's own shell, which colour many such crystals, are missing.", "The onsets share the error of HSE06's gap. We have no test on such salts of divalent manganese, and in our tests on ten ionic halides without moments, to which it gave 4 to 6 eV, HSE06 was 1.1 to 2.6 eV narrower than the measured band gap.", "The remaining notes are on the crystal's structure and ground state.", "In our tests on oxides of divalent Mn or Ni, the gap in r²SCAN with a U was mostly too narrow, by up to 1.8 eV.", "r²SCAN+U can choose the wrong magnetic order, or give one to a crystal that really has none."], "values": {"refractive_index_at_long_wavelengths": 1.66, "electronic_permittivity": 2.76, "refractive_index_at_589_nm": 1.68, "refractive_index_at_589_nm_by_polarisation": {"at 20° from c": 1.67, "along b": 1.68, "at 46° from a": 1.68}, "birefringence_at_long_wavelengths": 0.01, "birefringence_at_589_nm": 0.011, "abbe_number": 62, "onset_of_direct_absorption_at_1_per_μm_eV": 5.93, "onset_above_band_gap_eV": 1.05, "onset_of_direct_absorption_at_10_per_μm_eV": 7.33, "direct_absorption_at_589_nm_per_μm": 0, "efficiency_of_an_ideal_solar_cell_0.5_μm_thick_by_direct_absorption_percent": 0.0}, "structure": {"cell": {"a": 16.468, "b": 5.129, "c": 17.589, "beta": 116.47}, "sites": [["Ca", "8f", 0.2366, 0.0922, 0.1542], ["Mn", "4a", 0, 0, 0], ["Mn", "4e", 0, 0.692, 0.25], ["Mn", "8f", 0.1201, 0.4461, 0.9603], ["P", "8f", 0.0968, 0.4683, 0.6315], ["P", "8f", 0.1592, 0.0436, 0.3904], ["O", "8f", 0.0121, 0.4737, 0.6479], ["O", "8f", 0.0781, 0.3389, 0.0571], ["O", "8f", 0.1062, 0.0185, 0.9422], ["O", "8f", 0.1094, 0.1939, 0.603], ["O", "8f", 0.1162, 0.095, 0.8037], ["O", "8f", 0.1657, 0.3414, 0.3829], ["O", "8f", 0.182, 0.4423, 0.2087], ["O", "8f", 0.2451, 0.424, 0.0645]], "relaxed_in": "r²SCAN+U (U = 1.7 eV on Mn)", "starting_structure": "a calculated one from the Materials Project"}, "ground_state": {"method": "r²SCAN+U", "program": "dft", "energy_above_hull_meV_per_atom": 5, "magnetic_order": "ferrimagnetic"}, "notes_on_the_results": {"notes": ["Every transition is moved up by 1.07 eV, which makes the least direct gap 5.03 eV, as in HSE06. The band gap in HSE06 is 4.88 eV, and without a phonon or the flip of a spin nothing is absorbed between the two.", "The transition across r²SCAN+U's least direct gap, at Γ, is forbidden or nearly so: its Kane energy 2|p|²/m is under 0.01 eV. The first transition at that point whose mean Kane energy is 1 eV or more lies 2.26 eV higher.", "Direct absorption that is under 1 per μm, but can still matter in a thick piece, begins at the least direct gap of 5.03 eV.", "Some polarisation reaches 1 per μm at 5.88 eV, and at 6.05 eV all of them do, a spread of 0.17 eV. The first polarisation lies at 48° from a and the last along b, 90° apart. In between, the strongest absorption falls back to 1.4 per μm, at 5.98 eV.", "The remaining notes are on the crystal's structure and ground state.", "The crystal's relaxation began in space group Cc with 52 atoms in the primitive cell, and ended within 0.03 Å of the higher symmetry of space group C2/c."]}, "run_times": {"this_property": ["HSE06 single point with band energies (52 atoms, 15 k-points, bands at 5 k-points, spin-polarised): 3.1 min on 32 vCPUs (Intel Xeon).", "r²SCAN+U single point with independent-particle optics (52 atoms, 100 k-points, 402 bands, k·p interpolation between the k-points, spin-polarised): 5.5 min on 16 vCPUs (AMD EPYC).", "r²SCAN+U single point with independent-particle optics (52 atoms, 100 k-points, 1 k-point for the optics, 146 empty bands, spin-polarised): 12 min on 16 vCPUs (Intel Xeon).", "Together these used 6.3 vCPU-hours."]}}